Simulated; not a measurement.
{"series": "Capture at the levels of As_Ga in zinc-blende GaAs", "what_changes": "the charge", "about": "These values are gathered from the members' own records, and the series may have further members that aren't given here. A pair of members is compared in the methods that have both. The methods disagree on it if two put it in opposite orders, each by more than any stated margin, and it's otherwise too close to tell if one is within that margin. Signs are counted likewise. A percentage is null where the mean size is within the margin. Agreement between methods doesn't show that they're right.", "quantities": [{"quantity": "the level above the valence band, in eV", "methods_and_checks": ["DFT, in supercells of 120 to 224 sites, with the screened hybrid HSE06, r²SCAN with 1/ε∞ of exact exchange (DD-r²SCAN), the middle-range hybrid HISS and plain r²SCAN. Each has its own band edges and its own curves, along the line between the two charges' minima. A small v is a vacancy. HSE06's levels passed their lab check, missing 55 measured ones, mostly in Si, Ge and GaN, by 0.13 eV on average (10% of the gap), while HISS's and r²SCAN's failed it. HSE06's differences within a host missed by 0.14 eV, nearly their own mean size, its only three in oxides were about 0.4 eV too shallow, and no gate oxide or silicon nitride was checked."], "members": [{"member": "(+2/+1)", "HSE06": 0.49, "DD-r²SCAN": 0.41, "HISS": 0.68}, {"member": "(+1/0)", "note": "Its own record has further notes.", "HSE06": 0.84, "DD-r²SCAN": 0.82, "HISS": 1.05, "r²SCAN": 0.59}]}, {"quantity": "the mean of the two charges' relaxation energies, in eV", "methods_and_checks": ["DFT, in supercells of 120 to 224 sites, with the screened hybrid HSE06, r²SCAN with 1/ε∞ of exact exchange (DD-r²SCAN), the middle-range hybrid HISS and plain r²SCAN. Each has its own band edges and its own curves, along the line between the two charges' minima. A small v is a vacancy. These missed their lab check: 20 in HSE06, mostly in GaN, were too large by 0.17 eV on average (53% of their mean), as an offset and not a factor, though changes within a host were good to 28%."], "members": [{"member": "(+2/+1)"}, {"member": "(+1/0)", "note": "Its own record has further notes."}]}, {"quantity": "the classical barrier to capturing an electron, in eV, where the level is in the gap and the curves give one under 2.5", "methods_and_checks": ["DFT, in supercells of 120 to 224 sites, with the screened hybrid HSE06, r²SCAN with 1/ε∞ of exact exchange (DD-r²SCAN), the middle-range hybrid HISS and plain r²SCAN. Each has its own band edges and its own curves, along the line between the two charges' minima. A small v is a vacancy. These missed their lab check: half of 16 in HSE06 were 0.12 to 2.3 eV where the measured activation energy is under 0.09, so a high one doesn't show that the real capture is slow."], "members": [{"member": "(+2/+1)", "note": "HSE06's, DD-r²SCAN's, HISS's and r²SCAN's rest on an extended curve."}, {"member": "(+1/0)", "note": "Its own record has further notes."}]}, {"quantity": "the classical barrier to capturing a hole, in eV, where the level is in the gap and the curves give one under 2.5", "methods_and_checks": ["DFT, in supercells of 120 to 224 sites, with the screened hybrid HSE06, r²SCAN with 1/ε∞ of exact exchange (DD-r²SCAN), the middle-range hybrid HISS and plain r²SCAN. Each has its own band edges and its own curves, along the line between the two charges' minima. A small v is a vacancy. These missed their lab check: half of 16 in HSE06 were 0.12 to 2.3 eV where the measured activation energy is under 0.09, so a high one doesn't show that the real capture is slow."], "members": [{"member": "(+2/+1)", "r²SCAN": 0.01}, {"member": "(+1/0)", "note": "Its own record has further notes."}]}]}